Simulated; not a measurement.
{"material": "amorphous Sr₀.₈Al₀.₂O₁.₁ on Si₃Ge", "family": "amorphous insulators on silicon, germanium and other cubic channels", "design": {"channel": "Si3Ge", "host": "Sr", "guest": "Al", "share": 0.2, "nitrogen": 0}, "what": "one periodic stack of amorphous Sr₀.₈Al₀.₂O₁.₁ and Si₃Ge(001), with two interfaces", "formula": "Al12Sr48Ge24O82Si64", "method": "A stack is periodic, with two abrupt interfaces on Si₃Ge(001), and has no native oxide, interlayer, hydrogen or fixed charge. The insulator has just enough extra anions to take the electrons of the faces' cut bonds. The channel is an unstrained, ordered cell of eight atoms, and not a random alloy. The insulator was melted and quenched between the faces by the learned potential PET-MAD, with every mass set to 25 u, under restraints that keep the channel whole, its back bonds free of anions, the anions apart and the film unpolarised. Then r²SCAN relaxed it for up to about eight steps at one k-point, with the channel's inner planes held, and lined up the two sides by the potentials at their atoms. The insulator's edges are medians over 6 cells of the glass alone, which PET-MAD quenched and r²SCAN relaxed. They are from PBE0 with 1/ε∞ of exact exchange, in one snapshot of PET-MAD's zero-point and 300 K vibrations. The channel's edges are HSE06's at r²SCAN's lattice, with the valence edge raised as spin–orbit coupling raises r²SCAN's. The code is our DFT code, but for the channel's lattice and spin–orbit shift and the glass's ε∞, which are VASP's.", "check_against_measurements": {"summary": "This method failed its check, against internal photoemission from one group on 12 channels and photoemission from seven groups on silicon. Between channels, a change in the insulator's conduction edge over the channel's valence edge was 0.68 eV off (root mean square), where 0.5 was allowed and predicting no change gives 0.70. A change of insulator was 0.69 eV off for electrons, against 0.64, and 0.87 for holes, against 0.92. Without silica, both were about twice as far off as predicting no change. Against internal photoemission, the conduction edges of insulators other than silica lay 0.5 eV too low on silicon, on average, and 0.5 eV too high on germanium. Barriers for holes were 0.7 eV too high on average, and Al₂O₃'s and HfO₂'s on silicon 0.9 to 2.3 eV too high. Nine of the alloy channels weren't compared, SiGe among them. The channel's gap, which the barrier for electrons subtracts, is unchecked, as are the density, the permittivity and the bonds.", "properties": {}}, "caveats": ["The potential feels no long-range field, and it sets where the ions near the interface end up, and so the interface's dipole. Melting eight pairs again in r²SCAN moved their mean barriers by up to 0.7 eV, and the standard errors leave that out.", "A stack has a gap if r²SCAN gives it over 0.3 eV at its one k-point. The others are averaged in, and the mean is unsound if they are the majority.", "By our own rule, a cell is partly crystallised if its cations' strongest Bragg peak is over half a perfect crystal's. Glassy ones have 0.15 to 0.4 of it, and some lie between.", "The hybrid's gaps of these glasses can miss those of real films by about 2 eV either way. Silica's is 9.9 eV against a measured 8.9 (Afanas'ev and Stesmans, 2000)."], "this_stack": {"electron_barrier_ev": 1.283, "hole_barrier_ev": 2.773, "r2scan_gap_at_one_k_point_ev": 1.183}, "mean_of_all_stacks": {"electron_barrier_ev": 1.481, "hole_barrier_ev": 2.576, "percent_with_a_gap": 100.0}, "partly_crystallised": false, "strongest_bragg_peak_of_the_cations": 0.198, "mean_atom_of_the_channel_faces": {"bonds_to_insulator_anions": 2.0, "bonds_to_insulator_cations": 0.062, "bonds_along_the_face": 0.0, "share_with_under_four_bonds": 0.062}, "largest_force_left_ev_angstrom": 0.121, "quench_ps": 13.8, "structure_from_learned_potential": {"lattice_angstrom": [[10.99, 0.0, 0.0], [0.0, 10.99, 0.0], [0.0, 0.0, 36.489]], "sites_fractional": [["Si", 0.9764, 0.9934, 0.3735], ["Si", 0.2843, 0.2689, 0.3811], ["Si", 0.9814, 0.49, 0.3788], ["Si", 0.2782, 0.7476, 0.3716], ["Si", 0.4807, 0.9662, 0.3756], ["Si", 0.7858, 0.2689, 0.3814], ["Si", 0.4789, 0.491, 0.3812], ["Si", 0.7883, 0.7666, 0.379], ["Ge", 0.1287, 0.3713, 0.3441], ["Si", 0.3831, 0.1255, 0.3416], ["Ge", 0.1249, 0.8704, 0.3403], ["Si", 0.3866, 0.6152, 0.3356], ["Ge", 0.6271, 0.3732, 0.3464], ["Si", 0.875, 0.1342, 0.3373], ["Ge", 0.6303, 0.8619, 0.3409], ["Si", 0.8809, 0.6258, 0.3391], ["Si", 0.005, 0.2531, 0.3016], ["Ge", 0.2513, 0.0036, 0.3023], ["Si", 0.0016, 0.7491, 0.3009], ["Ge", 0.247, 0.4964, 0.3014], ["Si", 0.5052, 0.2512, 0.3035], ["Ge", 0.7479, 0.0011, 0.3017], ["Si", 0.5037, 0.7483, 0.3002], ["Ge", 0.7469, 0.4997, 0.3032], ["Si", 0.1236, 0.1264, 0.2635], ["Si", 0.3764, 0.3736, 0.2635], ["Si", 0.1236, 0.6264, 0.2635], ["Si", 0.3764, 0.8736, 0.2635], ["Si", 0.6236, 0.1264, 0.2635], ["Si", 0.8764, 0.3736, 0.2635], ["Si", 0.6236, 0.6264, 0.2635], ["Si", 0.8764, 0.8736, 0.2635], ["Si", 0.9986, 0.0014, 0.2267], ["Si", 0.2514, 0.2486, 0.2267], ["Si", 0.9986, 0.5014, 0.2267], ["Si", 0.2514, 0.7486, 0.2267], ["Si", 0.4986, 0.0014, 0.2267], ["Si", 0.7514, 0.2486, 0.2267], ["Si", 0.4986, 0.5014, 0.2267], ["Si", 0.7514, 0.7486, 0.2267], ["Ge", 0.1236, 0.3736, 0.1891], ["Si", 0.3764, 0.1264, 0.1891], ["Ge", 0.1236, 0.8736, 0.1891], ["Si", 0.3764, 0.6264, 0.1891], ["Ge", 0.6236, 0.3736, 0.1891], ["Si", 0.8764, 0.1264, 0.1891], ["Ge", 0.6236, 0.8736, 0.1891], ["Si", 0.8764, 0.6264, 0.1891], ["Si", 0.9986, 0.2486, 0.1506], ["Ge", 0.2514, 0.0014, 0.1506], ["Si", 0.9986, 0.7486, 0.1506], ["Ge", 0.2514, 0.5014, 0.1506], ["Si", 0.4986, 0.2486, 0.1506], ["Ge", 0.7514, 0.0014, 0.1506], ["Si", 0.4986, 0.7486, 0.1506], ["Ge", 0.7514, 0.5014, 0.1506], ["Si", 0.1236, 0.1264, 0.1129], ["Si", 0.3764, 0.3736, 0.1129], ["Si", 0.1236, 0.6264, 0.1129], ["Si", 0.3764, 0.8736, 0.1129], ["Si", 0.6236, 0.1264, 0.1129], ["Si", 0.8764, 0.3736, 0.1129], ["Si", 0.6236, 0.6264, 0.1129], ["Si", 0.8764, 0.8736, 0.1129], ["Si", 0.0003, 0.0005, 0.0763], ["Si", 0.2483, 0.2533, 0.0772], ["Si", 0.9974, 0.5011, 0.074], ["Si", 0.2517, 0.7482, 0.0752], ["Si", 0.4954, 0.0091, 0.0763], ["Si", 0.751, 0.2511, 0.0739], ["Si", 0.5015, 0.4984, 0.0755], ["Si", 0.7508, 0.7489, 0.075], ["Ge", 0.1314, 0.3776, 0.0372], ["Si", 0.3756, 0.1404, 0.0392], ["Ge", 0.1234, 0.8735, 0.0378], ["Si", 0.3658, 0.6104, 0.0386], ["Ge", 0.6191, 0.3726, 0.0343], ["Si", 0.8914, 0.1355, 0.0382], ["Ge", 0.6365, 0.8985, 0.0394], ["Si", 0.8759, 0.6307, 0.0352], ["Si", 0.0302, 0.2354, 0.9989], ["Ge", 0.2375, 0.0246, 0.0027], ["Si", 0.9874, 0.7696, 0.9976], ["Ge", 0.2529, 0.4937, 0.9928], ["Si", 0.4712, 0.2704, 0.9956], ["Ge", 0.7848, 0.001, 0.9986], ["Si", 0.4797, 0.7095, 0.9945], ["Ge", 0.7289, 0.5229, 0.9949], ["Sr", 0.2142, 0.2135, 0.6127], ["Sr", 0.1871, 0.1412, 0.7027], ["O", 0.7974, 0.1428, 0.8366], ["O", 0.8191, 0.2604, 0.6433], ["Sr", 0.0442, 0.9965, 0.8239], ["Sr", 0.5145, 0.7011, 0.5529], ["O", 0.4786, 0.2282, 0.7889], ["O", 0.1682, 0.7202, 0.7303], ["O", 0.0972, 0.8069, 0.5872], ["Sr", 0.9846, 0.7271, 0.6914], ["O", 0.7445, 0.0355, 0.9531], ["Sr", 0.676, 0.7735, 0.6599], ["O", 0.6209, 0.0786, 0.6571], ["O", 0.8582, 0.8832, 0.6528], ["O", 0.8722, 0.3858, 0.8142], ["O", 0.4363, 0.4908, 0.526], ["Sr", 0.2158, 0.7312, 0.792], ["Sr", 0.9337, 0.0684, 0.6239], ["Sr", 0.6597, 0.7829, 0.7666], ["O", 0.9046, 0.392, 0.5011], ["O", 0.2257, 0.6648, 0.6445], ["O", 0.6424, 0.6965, 0.5011], ["O", 0.128, 0.0496, 0.651], ["Sr", 0.265, 0.2645, 0.8179], ["Sr", 0.1687, 0.4882, 0.7279], ["O", 0.5302, 0.9908, 0.4161], ["Al", 0.7281, 0.8221, 0.5195], ["Sr", 0.5496, 0.1528, 0.8518], ["Sr", 0.8966, 0.9274, 0.4586], ["O", 0.2025, 0.2748, 0.4948], ["Sr", 0.7387, 0.4937, 0.6956], ["O", 0.2736, 0.6452, 0.565], ["O", 0.4449, 0.2539, 0.4719], ["Sr", 0.0695, 0.4909, 0.844], ["Sr", 0.9994, 0.2555, 0.4512], ["Sr", 0.5139, 0.9753, 0.9433], ["Sr", 0.7506, 0.2602, 0.9353], ["O", 0.6405, 0.7978, 0.9156], ["O", 0.3774, 0.3756, 0.9801], ["Sr", 0.354, 0.7312, 0.7], ["Sr", 0.2609, 0.9093, 0.6205], ["Sr", 0.6649, 0.4147, 0.6028], ["Sr", 0.2287, 0.8154, 0.9245], ["Sr", 0.2082, 0.947, 0.4287], ["Sr", 0.8233, 0.579, 0.476], ["O", 0.7642, 0.2052, 0.4201], ["O", 0.0742, 0.7946, 0.4564], ["O", 0.7433, 0.6715, 0.8219], ["O", 0.2876, 0.0388, 0.4795], ["Al", 0.9055, 0.2634, 0.8445], ["O", 0.8755, 0.8879, 0.3854], ["O", 0.056, 0.2118, 0.8367], ["Al", 0.291, 0.0125, 0.864], ["Sr", 0.4584, 0.5252, 0.7798], ["O", 0.397, 0.0918, 0.7066], ["O", 0.5339, 0.8443, 0.0032], ["O", 0.8467, 0.9862, 0.7762], ["Sr", 0.3663, 0.4624, 0.6502], ["Sr", 0.3632, 0.4685, 0.4658], ["O", 0.8567, 0.8878, 0.8495], ["O", 0.7773, 0.4861, 0.9506], ["O", 0.0408, 0.5589, 0.591], ["Sr", 0.6127, 0.1222, 0.4594], ["O", 0.2405, 0.6878, 0.4107], ["O", 0.0166, 0.5549, 0.4175], ["O", 0.1932, 0.3309, 0.6729], ["O", 0.6782, 0.8444, 0.5659], ["O", 0.8822, 0.8708, 0.9867], ["Sr", 0.097, 0.4187, 0.5358], ["Sr", 0.8449, 0.2157, 0.5355], ["O", 0.2898, 0.3832, 0.5821], ["O", 0.6357, 0.2207, 0.563], ["O", 0.1271, 0.1325, 0.983], ["O", 0.2674, 0.0014, 0.8145], ["Sr", 0.5661, 0.0338, 0.592], ["O", 0.526, 0.5801, 0.8932], ["O", 0.4855, 0.5459, 0.5988], ["Al", 0.5059, 0.0006, 0.6834], ["O", 0.7761, 0.7079, 0.7171], ["O", 0.1467, 0.9755, 0.8833], ["O", 0.0395, 0.7244, 0.9586], ["O", 0.3025, 0.9679, 0.9631], ["O", 0.0226, 0.0517, 0.4114], ["Sr", 0.5469, 0.7825, 0.8518], ["O", 0.7765, 0.5854, 0.633], ["Sr", 0.8598, 0.5579, 0.7721], ["O", 0.9711, 0.2935, 0.9629], ["O", 0.6093, 0.3161, 0.8856], ["Sr", 0.8509, 0.8426, 0.9186], ["Sr", 0.4349, 0.2619, 0.5396], ["Sr", 0.4904, 0.3002, 0.7227], ["Al", 0.8818, 0.7269, 0.841], ["Sr", 0.4463, 0.0023, 0.7731], ["O", 0.9131, 0.6478, 0.8826], ["O", 0.4018, 0.915, 0.8827], ["O", 0.6953, 0.9388, 0.4878], ["O", 0.4441, 0.7432, 0.7846], ["O", 0.5082, 0.5635, 0.4182], ["O", 0.3737, 0.3854, 0.3924], ["O", 0.2422, 0.2083, 0.42], ["O", 0.9608, 0.506, 0.7055], ["Sr", 0.7322, 0.4928, 0.8726], ["Sr", 0.5668, 0.7765, 0.4436], ["O", 0.233, 0.4832, 0.795], ["O", 0.6205, 0.9623, 0.816], ["O", 0.0053, 0.6952, 0.8118], ["Sr", 0.1143, 0.2078, 0.9065], ["O", 0.5304, 0.2025, 0.9613], ["Sr", 0.7871, 0.0022, 0.7135], ["Sr", 0.1055, 0.7421, 0.5211], ["Sr", 0.1452, 0.0839, 0.5294], ["O", 0.5776, 0.3442, 0.6607], ["O", 0.0296, 0.2076, 0.5756], ["O", 0.9058, 0.3304, 0.8882], ["Al", 0.5586, 0.6727, 0.9295], ["Al", 0.3649, 0.512, 0.5679], ["Sr", 0.0028, 0.4996, 0.934], ["O", 0.3466, 0.0718, 0.5792], ["O", 0.8802, 0.764, 0.5187], ["Al", 0.6847, 0.224, 0.6673], ["O", 0.3331, 0.1676, 0.8733], ["O", 0.9648, 0.0948, 0.4941], ["O", 0.7082, 0.2134, 0.7152], ["O", 0.8874, 0.3787, 0.3913], ["Al", 0.3012, 0.1902, 0.4664], ["O", 0.6554, 0.4606, 0.7568], ["O", 0.1644, 0.572, 0.481], ["Al", 0.121, 0.6505, 0.4415], ["Sr", 0.41, 0.3856, 0.9095], ["Sr", 0.9853, 0.4218, 0.6435], ["O", 0.4215, 0.7238, 0.9531], ["Al", 0.7769, 0.9917, 0.8194], ["O", 0.3918, 0.5153, 0.7147], ["Al", 0.16, 0.6613, 0.6004], ["Sr", 0.7192, 0.2668, 0.779], ["O", 0.1855, 0.416, 0.8945], ["O", 0.5992, 0.6253, 0.9781], ["Sr", 0.8802, 0.7328, 0.5919], ["O", 0.4558, 0.886, 0.6527], ["O", 0.7598, 0.7209, 0.42], ["O", 0.3724, 0.8604, 0.3848], ["O", 0.5818, 0.919, 0.7186]]}, "structure_after_r2scan": {"lattice_angstrom": [[10.99, 0.0, 0.0], [0.0, 10.99, 0.0], [0.0, 0.0, 36.489]], "sites_fractional": [["Si", 0.9739, 0.9904, 0.374], ["Si", 0.279, 0.2677, 0.3808], ["Si", 0.9775, 0.4878, 0.3781], ["Si", 0.2747, 0.7486, 0.3713], ["Si", 0.4755, 0.9693, 0.3752], ["Si", 0.7818, 0.2669, 0.3808], ["Si", 0.4751, 0.4879, 0.3805], ["Si", 0.7831, 0.766, 0.378], ["Ge", 0.1256, 0.3704, 0.3441], ["Si", 0.3792, 0.1267, 0.3412], ["Ge", 0.122, 0.8698, 0.3404], ["Si", 0.3836, 0.6152, 0.3359], ["Ge", 0.6243, 0.3715, 0.3461], ["Si", 0.875, 0.1328, 0.3378], ["Ge", 0.6257, 0.8643, 0.3409], ["Si", 0.8783, 0.6253, 0.3389], ["Si", 0.0032, 0.2517, 0.3014], ["Ge", 0.25, 0.0024, 0.3021], ["Si", 0.9999, 0.7478, 0.3007], ["Ge", 0.2459, 0.4957, 0.3012], ["Si", 0.5034, 0.2502, 0.303], ["Ge", 0.7479, 0.0006, 0.3016], ["Si", 0.5021, 0.7472, 0.3002], ["Ge", 0.7459, 0.4985, 0.3028], ["Si", 0.1236, 0.1264, 0.2635], ["Si", 0.3764, 0.3736, 0.2635], ["Si", 0.1236, 0.6264, 0.2635], ["Si", 0.3764, 0.8736, 0.2635], ["Si", 0.6236, 0.1264, 0.2635], ["Si", 0.8764, 0.3736, 0.2635], ["Si", 0.6236, 0.6264, 0.2635], ["Si", 0.8764, 0.8736, 0.2635], ["Si", 0.9986, 0.0014, 0.2267], ["Si", 0.2514, 0.2486, 0.2267], ["Si", 0.9986, 0.5014, 0.2267], ["Si", 0.2514, 0.7486, 0.2267], ["Si", 0.4986, 0.0014, 0.2267], ["Si", 0.7514, 0.2486, 0.2267], ["Si", 0.4986, 0.5014, 0.2267], ["Si", 0.7514, 0.7486, 0.2267], ["Ge", 0.1236, 0.3736, 0.1891], ["Si", 0.3764, 0.1264, 0.1891], ["Ge", 0.1236, 0.8736, 0.1891], ["Si", 0.3764, 0.6264, 0.1891], ["Ge", 0.6236, 0.3736, 0.1891], ["Si", 0.8764, 0.1264, 0.1891], ["Ge", 0.6236, 0.8736, 0.1891], ["Si", 0.8764, 0.6264, 0.1891], ["Si", 0.9986, 0.2486, 0.1506], ["Ge", 0.2514, 0.0014, 0.1506], ["Si", 0.9986, 0.7486, 0.1506], ["Ge", 0.2514, 0.5014, 0.1506], ["Si", 0.4986, 0.2486, 0.1506], ["Ge", 0.7514, 0.0014, 0.1506], ["Si", 0.4986, 0.7486, 0.1506], ["Ge", 0.7514, 0.5014, 0.1506], ["Si", 0.1236, 0.1264, 0.1129], ["Si", 0.3764, 0.3736, 0.1129], ["Si", 0.1236, 0.6264, 0.1129], ["Si", 0.3764, 0.8736, 0.1129], ["Si", 0.6236, 0.1264, 0.1129], ["Si", 0.8764, 0.3736, 0.1129], ["Si", 0.6236, 0.6264, 0.1129], ["Si", 0.8764, 0.8736, 0.1129], ["Si", 0.0001, 0.9991, 0.0761], ["Si", 0.2467, 0.254, 0.0772], ["Si", 0.9975, 0.5, 0.0742], ["Si", 0.2513, 0.7481, 0.0753], ["Si", 0.495, 0.0085, 0.0765], ["Si", 0.7505, 0.2503, 0.0741], ["Si", 0.501, 0.4984, 0.076], ["Si", 0.7495, 0.7481, 0.0748], ["Ge", 0.1288, 0.3769, 0.0371], ["Si", 0.3732, 0.1377, 0.0397], ["Ge", 0.1223, 0.8712, 0.0372], ["Si", 0.3663, 0.6105, 0.0396], ["Ge", 0.6165, 0.37, 0.0348], ["Si", 0.8881, 0.1327, 0.0382], ["Ge", 0.6341, 0.8969, 0.0397], ["Si", 0.8736, 0.6271, 0.0353], ["Si", 0.0263, 0.2336, 0.9995], ["Ge", 0.2351, 0.0247, 0.0028], ["Si", 0.983, 0.7659, 0.9981], ["Ge", 0.2535, 0.4938, 0.993], ["Si", 0.4679, 0.2674, 0.9967], ["Ge", 0.7819, 0.9955, 0.9989], ["Si", 0.4788, 0.7081, 0.9954], ["Ge", 0.7253, 0.5184, 0.9956], ["Sr", 0.2002, 0.2037, 0.6174], ["Sr", 0.1648, 0.1037, 0.7074], ["O", 0.786, 0.1218, 0.8336], ["O", 0.7868, 0.2374, 0.6394], ["Sr", 0.0307, 0.9856, 0.8263], ["Sr", 0.4872, 0.6933, 0.5489], ["O", 0.4603, 0.2092, 0.7864], ["O", 0.1376, 0.6997, 0.7297], ["O", 0.0699, 0.7993, 0.5867], ["Sr", 0.9637, 0.6977, 0.6878], ["O", 0.7383, 0.0281, 0.9535], ["Sr", 0.6518, 0.7439, 0.66], ["O", 0.5835, 0.0653, 0.6559], ["O", 0.8297, 0.8625, 0.6502], ["O", 0.8483, 0.3686, 0.8134], ["O", 0.4157, 0.4782, 0.5286], ["Sr", 0.1934, 0.699, 0.7909], ["Sr", 0.9145, 0.0485, 0.622], ["Sr", 0.6461, 0.7643, 0.7651], ["O", 0.8937, 0.3885, 0.5004], ["O", 0.1883, 0.6518, 0.6446], ["O", 0.6196, 0.6845, 0.498], ["O", 0.1042, 0.0357, 0.652], ["Sr", 0.253, 0.2476, 0.8165], ["Sr", 0.1526, 0.4657, 0.7251], ["O", 0.52, 0.9953, 0.4162], ["Al", 0.7063, 0.8097, 0.5163], ["Sr", 0.5351, 0.1329, 0.8518], ["Sr", 0.8843, 0.9204, 0.4583], ["O", 0.1894, 0.268, 0.4953], ["Sr", 0.7207, 0.4624, 0.6958], ["O", 0.2498, 0.636, 0.5656], ["O", 0.4325, 0.2492, 0.4728], ["Sr", 0.0495, 0.4662, 0.8433], ["Sr", 0.9845, 0.2474, 0.451], ["Sr", 0.509, 0.9701, 0.9434], ["Sr", 0.7411, 0.2524, 0.9362], ["O", 0.6306, 0.7892, 0.9147], ["O", 0.3749, 0.3726, 0.9808], ["Sr", 0.3222, 0.7238, 0.6989], ["Sr", 0.2379, 0.8972, 0.6195], ["Sr", 0.6311, 0.4008, 0.6005], ["Sr", 0.2219, 0.8111, 0.9272], ["Sr", 0.2021, 0.9397, 0.4292], ["Sr", 0.8041, 0.5697, 0.4722], ["O", 0.7592, 0.2056, 0.4202], ["O", 0.0642, 0.79, 0.4569], ["O", 0.7268, 0.6553, 0.8211], ["O", 0.2724, 0.036, 0.4808], ["Al", 0.8866, 0.2464, 0.8429], ["O", 0.8707, 0.8866, 0.3854], ["O", 0.0403, 0.2029, 0.8349], ["Al", 0.2781, 0.0078, 0.8649], ["Sr", 0.4438, 0.512, 0.776], ["O", 0.3701, 0.0456, 0.7094], ["O", 0.5306, 0.8442, 0.0033], ["O", 0.8246, 0.9588, 0.7728], ["Sr", 0.3539, 0.4548, 0.6514], ["Sr", 0.3618, 0.4648, 0.4655], ["O", 0.8446, 0.8702, 0.8477], ["O", 0.7681, 0.4776, 0.9511], ["O", 0.0139, 0.5525, 0.5867], ["Sr", 0.6056, 0.1216, 0.46], ["O", 0.2363, 0.693, 0.4112], ["O", 0.0144, 0.5521, 0.4168], ["O", 0.2322, 0.2903, 0.6848], ["O", 0.6547, 0.8323, 0.5625], ["O", 0.8802, 0.8677, 0.9862], ["Sr", 0.0872, 0.4186, 0.5331], ["Sr", 0.8303, 0.2172, 0.537], ["O", 0.2725, 0.3767, 0.5865], ["O", 0.6134, 0.2083, 0.5612], ["O", 0.1245, 0.1324, 0.9834], ["O", 0.2513, 0.0021, 0.8153], ["Sr", 0.5455, 0.0202, 0.5903], ["O", 0.5158, 0.5678, 0.8949], ["O", 0.4656, 0.548, 0.5999], ["Al", 0.4828, 0.9719, 0.6826], ["O", 0.7581, 0.6767, 0.7154], ["O", 0.1356, 0.9674, 0.8846], ["O", 0.0331, 0.7179, 0.9588], ["O", 0.2984, 0.969, 0.9626], ["O", 0.0175, 0.0457, 0.4128], ["Sr", 0.5323, 0.7675, 0.8519], ["O", 0.762, 0.5569, 0.6304], ["Sr", 0.8423, 0.5404, 0.7718], ["O", 0.9654, 0.2901, 0.9632], ["O", 0.5959, 0.2986, 0.885], ["Sr", 0.841, 0.8296, 0.9182], ["Sr", 0.41, 0.2514, 0.5396], ["Sr", 0.446, 0.266, 0.7185], ["Al", 0.8657, 0.7086, 0.8407], ["Sr", 0.4279, 0.9749, 0.7744], ["O", 0.8954, 0.6329, 0.8827], ["O", 0.3952, 0.9142, 0.8816], ["O", 0.6776, 0.9262, 0.4846], ["O", 0.425, 0.732, 0.7846], ["O", 0.5064, 0.5577, 0.4181], ["O", 0.3692, 0.3836, 0.3923], ["O", 0.235, 0.2077, 0.4198], ["O", 0.9462, 0.475, 0.6995], ["Sr", 0.7169, 0.4767, 0.8721], ["Sr", 0.5562, 0.7757, 0.44], ["O", 0.2151, 0.4649, 0.792], ["O", 0.6058, 0.9436, 0.8151], ["O", 0.9878, 0.668, 0.8119], ["Sr", 0.0986, 0.2032, 0.9071], ["O", 0.5253, 0.198, 0.9622], ["Sr", 0.7675, 0.9869, 0.7103], ["Sr", 0.0823, 0.7331, 0.5208], ["Sr", 0.1288, 0.0827, 0.5303], ["O", 0.5509, 0.3306, 0.6594], ["O", 0.0123, 0.2057, 0.5789], ["O", 0.8907, 0.3128, 0.8867], ["Al", 0.5509, 0.6641, 0.9301], ["Al", 0.3444, 0.5051, 0.5703], ["Sr", 0.9929, 0.4971, 0.9342], ["O", 0.3211, 0.0638, 0.58], ["O", 0.8586, 0.7524, 0.5163], ["Al", 0.6548, 0.207, 0.6651], ["O", 0.3192, 0.1632, 0.8737], ["O", 0.9431, 0.0913, 0.4961], ["O", 0.6832, 0.1983, 0.7127], ["O", 0.8817, 0.3785, 0.3912], ["Al", 0.2889, 0.1861, 0.4662], ["O", 0.6414, 0.4466, 0.757], ["O", 0.1626, 0.57, 0.4805], ["Al", 0.1163, 0.6481, 0.4411], ["Sr", 0.3985, 0.3717, 0.9098], ["Sr", 0.9373, 0.4116, 0.6339], ["O", 0.4175, 0.7217, 0.9544], ["Al", 0.7624, 0.9709, 0.8169], ["O", 0.3748, 0.5182, 0.7136], ["Al", 0.1316, 0.6523, 0.5995], ["Sr", 0.6901, 0.25, 0.7776], ["O", 0.1681, 0.409, 0.895], ["O", 0.5969, 0.6233, 0.979], ["Sr", 0.8518, 0.7209, 0.5892], ["O", 0.4317, 0.861, 0.6512], ["O", 0.7535, 0.7188, 0.419], ["O", 0.3693, 0.8609, 0.3844], ["O", 0.5712, 0.892, 0.7152]]}, "definitions": "The barrier for holes is the channel's valence edge less the insulator's, and that for electrons is the insulator's conduction edge less the channel's. By our own rule, the glass's valence edge passes over one filled level for every 20 anions, which in oxides usually puts it 0.2 to 0.7 eV under the highest, and with nitrogen can put it further. Its conduction edge passes over up to as many empty levels that are spread over fewer than ten atoms.", "run_times": ["r²SCAN and HSE06 on the channel's crystal in our DFT code (8 atoms): 120 s on 16 vCPUs (Intel Xeon).", "melt, quench and vibrations of the glass with PET-MAD, 6 runs (105 atoms): 1,555 to 2,218 s each on 4 vCPUs (AMD EPYC).", "r²SCAN relaxation of the glass in our DFT code, 6 runs (105 atoms): 125 to 516 s each on 16 vCPUs (AMD EPYC, Intel Xeon).", "levels of the glass in our DFT code, once with HSE06 and twice with dielectric-dependent PBE0, 6 runs (105 atoms): 268 to 539 s each on 16 vCPUs (AMD EPYC, Intel Xeon).", "melt and quench of the insulator on the channel with PET-MAD, 10 runs (230 atoms): 908 to 1,190 s each on 16 vCPUs (AMD EPYC, Intel Xeon).", "r²SCAN relaxation of the stack in our DFT code, 10 runs (230 atoms): 244 to 304 s each on 16 vCPUs (AMD EPYC, Intel Xeon)."]}